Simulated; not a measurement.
{"formula": "Hg2P2O7·2H2O", "space_group": "P-1", "property": "point defect", "of": {"defect": "Ag on Hg's site", "site": ["Hg", "2i", 0.1938, 0.2275, 0.0246]}, "method": {"name": "HSE06 supercell at one k-point, with the atoms held where r²SCAN left them after a search in PBEsol, and corrected for its size", "program": "VASP 6.6.1, with our DFT code for the band gap and the permittivities, and pydefect 0.10.1 for the correction"}, "notes": ["Where Ag has a partly filled d or f shell, its levels are less sure, since its structures and spins come from semilocal functionals, and a hybrid too can misplace such a shell.", "Each charge's spin was chosen at a k-point that splits degenerate levels, and in PBEsol unless another came close there, so a higher one may be the true one. Only the nearest neighbours are listed, so longer bonds may be left out.", "The remaining notes are on the crystal's structure and ground state.", "The gap in r²SCAN is typically 20 to 30% too narrow, by our tests."], "caution": "Some of these results are doubtful; see the notes after them.", "values": {"host_band_gap_eV": 3.77, "stable_charges": [1, 0, -1], "transition_levels": [{"charges": "+1/0", "above_valence_band_eV": 0.19, "below_conduction_band_eV": 3.58}, {"charges": "0/-1", "above_valence_band_eV": 1.69, "below_conduction_band_eV": 2.09}]}, "structure": {"cell": {"a": 6.949, "b": 7.444, "c": 7.968, "alpha": 84.65, "beta": 75.13, "gamma": 72.69}, "sites": [["Hg", "2i", 0.1938, 0.2275, 0.0246], ["Hg", "2i", 0.2571, 0.6398, 0.255], ["H", "2i", 0.1737, 0.279, 0.5143], ["H", "2i", 0.189, 0.1088, 0.6444], ["H", "2i", 0.2051, 0.0384, 0.3721], ["H", "2i", 0.4246, 0.9646, 0.2493], ["P", "2i", 0.2244, 0.5351, 0.6875], ["P", "2i", 0.3306, 0.7965, 0.86], ["O", "2i", 0.0072, 0.4321, 0.2269], ["O", "2i", 0.1171, 0.1725, 0.555], ["O", "2i", 0.1622, 0.7646, 0.018], ["O", "2i", 0.2718, 0.4866, 0.4975], ["O", "2i", 0.2746, 0.7331, 0.694], ["O", "2i", 0.2783, 0.9738, 0.2605], ["O", "2i", 0.3109, 0.0068, 0.8211], ["O", "2i", 0.3613, 0.3874, 0.7841], ["O", "2i", 0.4526, 0.315, 0.1316]], "relaxed_in": "r²SCAN", "starting_structure": "a measured one from the Crystallography Open Database"}, "ground_state": {"method": "r²SCAN", "program": "our DFT code", "energy_above_hull_meV_per_atom": 5, "magnetic_order": "none"}, "notes_on_the_results": {"notes": ["Charges from +1 to −3 were calculated, in a supercell of 102 atoms whose images lie 10.4 Å apart. There, at one mean-value k-point, away from Γ, VASP relaxed 17 defect structures with PBEsol, and then, with r²SCAN, the best at each charge that the defect held. A relaxation stops, often at its first step in the second functional, once it is predicted to gain under 4 meV more in the first or 8 meV in the second, and that gain is counted. One that runs out of steps may have up to 50 meV left. The size correction (after Kumagai and Oba) uses a static permittivity of 7.5 to 12.1 by axis. Of two sites it is on the one that is lowest at a charge of −1, by 0.17 eV in PBEsol. Its other charges were started only there, and on another site its levels may differ.", "VASP then ran HSE06 on three of the defect's structures and on the perfect cell, with the atoms held. Those are the states that were stable in r²SCAN or might become so, with any other spin that lay lowest in PBEsol but that neither of the two could hold, and the hybrid hasn't tested any other charge. The valence-band top is the perfect cell's highest level, moved by r²SCAN's step from its k-point to the true top, and the gap of 3.8 eV is HSE06's by our DFT code. These values leave out spin–orbit coupling, which narrows the ground state's gap by 0.03 eV.", "As the Fermi level rises through the gap, the defect's charge goes from +1 to 0, then −1. (+1/0) lies 0.19 eV above the valence-band top and 3.58 eV below the conduction-band bottom. (0/−1) lies 1.69 eV above the valence-band top and 2.09 eV below the conduction-band bottom.", "Counting from the valence-band top, the study from r²SCAN's energies, in the same gap, has (+1/0) at 0.69 eV; (0/−1) at 1.93 eV.", "At a charge of −1, it has 6 O at 2.35 to 2.64 Å, where Hg had 6 O at 2.19 to 2.59 Å. At a charge of 0, with one unpaired electron and 59% of the atoms' spin on one Ag, it has 6 O at 2.12 to 2.57 Å, where Hg had 6 O at 2.19 to 2.59 Å. At a charge of +1, it has 5 O at 2.01 to 2.35 Å, where Hg had 6 O at 2.19 to 2.59 Å (of which 1 O is now 2.66 Å away).", "In the study in r²SCAN, the last hole at a charge of +1 is bound hardly more deeply, if at all, than one that traps itself in the perfect crystal, which gains 0.68 eV with its self-interaction avoided. So it may belong or pass to the host, and that charge may not be stable. HSE06 often makes so wide a gap too narrow, by a few tenths of an eV or, in the widest, by over 2 eV, so levels may lie further from one edge or both than is given, and one just inside the true gap may be missed."], "on_the_method": {"known_error": "Only two deep acceptors' levels were checked, which were 0.06 and 0.13 eV deeper than measured."}}, "run_times": {"this_property": ["Our DFT code, r²SCAN single point, 2 runs (34 atoms): 8 s (36 k-points) and 19 s (120 k-points) on 16 vCPUs.", "Our DFT code, HSE06 single point with band energies (34 atoms, 36 k-points, bands at 1 k-point): 2.5 min on 32 vCPUs (AMD EPYC).", "Our DFT code, r²SCAN single point with band energies (34 atoms, 60 k-points, bands at 4 k-points): 10 s on 16 vCPUs (AMD EPYC).", "Our DFT code, r²SCAN DFPT Γ-point phonons, permittivity and Born charges with their ground state (34 atoms, 48 k-points, further k-points of its own for the field's response): 2.9 min on 16 vCPUs (AMD EPYC).", "pydefect, finite-size charge corrections, 18 runs: 2 to 5 s each on 4 vCPUs, summing to 55 s.", "Its runs, timed or not, include those on the perfect crystal, and the semilocal search for the defect's structures."]}}